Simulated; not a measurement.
{"material": "amorphous Tm₀.₉Ti₀.₁O₁.₅₅ on 4H-SiC", "family": "amorphous insulators on GaN and silicon carbide", "design": {"channel": "4H-SiC", "host": "Tm", "guest": "Ti", "share": 0.1, "nitrogen": 0}, "what": "one periodic stack of amorphous Tm₀.₉Ti₀.₁O₁.₅₅ and 4H-SiC(0001), with two interfaces", "formula": "Ti4Tm32C120H24O68Si120", "method": "Quenched from the melt with the learned potential PET-MAD, and partly relaxed in r²SCAN (our DFT code) with the channel's inner planes held. The barriers use this stack's line-up, HSE06 edges for the channel, and dielectric-dependent PBE0 edges for the vibrating glass. The channel is two mirrored halves, whose backs are capped with hydrogen and face each other across a gap.", "check_against_measurements": {"summary": "Barriers for holes were compared with 18 photoemission values from three groups, mostly of simple oxides on GaN. A change of insulator within one group's values was 0.63 eV off, against 1.03 eV for predicting no change, but among the metal oxides alone it was hardly better than predicting no change. Barriers for electrons failed the same check (1.6 eV off, no better than no change), and oxynitrides, the interface's own dipole and the other properties are unchecked.", "properties": {"barrier for holes": {"bar": "missed, with an error in a change of 0.63 eV, where 0.5 was allowed and predicting no change gives 1.03", "least_change_taken_as_resolved": "0.65 eV"}}, "failed": {"barrier for electrons": "an error in a change of 1.63 eV, against a bar of 0.50 and 1.60 for predicting no change"}}, "known_limit": "Against 12 measured cases on GaN and SiC, ten of this method's conduction edges were within about 0.8 eV, as often high as low. MgO's was about 3 eV too low, and that of an oxide of Al and Ti 1.5 eV too high. So a change in the barrier for electrons between insulators was no better than predicting none. Where our DFT code holds a lanthanide's 4f shell in the core, it uses pslibrary's PAW files with an added f projector. That projector was set by agreement with VASP, so a repeat in VASP isn't wholly independent.", "caveats": ["The learned potential treated Tm as Lu. DFT has Tm with its 4f shell in the core, so the edges leave out any 4f levels.", "By our own rule, a cell is partly crystallised if its cations' strongest Bragg peak is over half a perfect crystal's. Glassy ones have 0.15 to 0.4 of it, and some lie between.", "The hybrid's gaps of these glasses can miss those of real films by about 2 eV either way. Silica's is 9.9 eV against a measured 8.9 (Afanas'ev and Stesmans, 2000), and MgO's barriers on GaN are 2.3 eV for holes and 0.1 for electrons, against a measured 1.2 and 2.8 (Supardan and colleagues, 2019)."], "quench_ps": 13.8, "partly_crystallised": false, "strongest_bragg_peak_of_the_cations": 0.457, "barriers_ev": {"electrons": 0.428, "holes": 2.099}, "r2scan_gap_at_one_k_point_ev": 1.796, "largest_force_left_ev_angstrom": 0.15, "structure_from_learned_potential": {"lattice_angstrom": [[9.228, 5.328, 0.0], [-9.228, 5.328, 0.0], [0.0, 0.0, 44.407]], "sites_fractional": [["Si", 0.9972, 0.4931, 0.6181], ["Si", 0.1654, 0.8299, 0.6184], ["Si", 0.0067, 0.0062, 0.6171], ["Si", 0.1775, 0.3364, 0.6166], ["Si", 0.3341, 0.6661, 0.6193], ["Si", 0.3383, 0.1726, 0.6168], ["Si", 0.5061, 0.5075, 0.6178], ["Si", 0.6701, 0.8353, 0.6175], ["Si", 0.4946, 0.9955, 0.6163], ["Si", 0.665, 0.327, 0.6178], ["Si", 0.834, 0.6651, 0.6175], ["Si", 0.8267, 0.1606, 0.6155], ["C", 0.1654, 0.663, 0.6045], ["C", 0.3296, 0.9993, 0.6032], ["C", 0.1715, 0.1694, 0.6022], ["C", 0.338, 0.5042, 0.6031], ["C", 0.5001, 0.8306, 0.6035], ["C", 0.5043, 0.338, 0.6034], ["C", 0.6709, 0.6698, 0.6029], ["C", 0.8361, 0.9996, 0.6028], ["C", 0.6629, 0.1629, 0.6019], ["C", 0.8331, 0.4968, 0.6039], ["C", 0.001, 0.8339, 0.604], ["C", 0.0017, 0.3294, 0.6041], ["Si", 0.1665, 0.666, 0.5611], ["Si", 0.3321, 0.9998, 0.5606], ["Si", 0.1674, 0.167, 0.5601], ["Si", 0.3343, 0.5012, 0.5605], ["Si", 0.4998, 0.8323, 0.5608], ["Si", 0.5009, 0.3344, 0.5607], ["Si", 0.6673, 0.6672, 0.5605], ["Si", 0.8336, 0.9996, 0.5603], ["Si", 0.6657, 0.1661, 0.56], ["Si", 0.8332, 0.4994, 0.5609], ["Si", 0.0002, 0.8334, 0.5609], ["Si", 0.0005, 0.3328, 0.5607], ["C", 0.1667, 0.5, 0.5464], ["C", 0.3333, 0.8333, 0.5464], ["C", 0.1667, 1.0, 0.5464], ["C", 0.3333, 0.3333, 0.5464], ["C", 0.5, 0.6667, 0.5464], ["C", 0.5, 0.1667, 0.5464], ["C", 0.6667, 0.5, 0.5464], ["C", 0.8333, 0.8333, 0.5464], ["C", 0.6667, 1.0, 0.5464], ["C", 0.8333, 0.3333, 0.5464], ["C", 0.0, 0.6667, 0.5464], ["C", 0.0, 0.1667, 0.5464], ["Si", 0.1667, 0.5, 0.5037], ["Si", 0.3333, 0.8333, 0.5037], ["Si", 0.1667, 1.0, 0.5037], ["Si", 0.3333, 0.3333, 0.5037], ["Si", 0.5, 0.6667, 0.5037], ["Si", 0.5, 0.1667, 0.5037], ["Si", 0.6667, 0.5, 0.5037], ["Si", 0.8333, 0.8333, 0.5037], ["Si", 0.6667, 1.0, 0.5037], ["Si", 0.8333, 0.3333, 0.5037], ["Si", 0.0, 0.6667, 0.5037], ["Si", 0.0, 0.1667, 0.5037], ["C", 0.1667, 0.6667, 0.4895], ["C", 0.3333, 0.0, 0.4895], ["C", 0.1667, 0.1667, 0.4895], ["C", 0.3333, 0.5, 0.4895], ["C", 0.5, 0.8333, 0.4895], ["C", 0.5, 0.3333, 0.4895], ["C", 0.6667, 0.6667, 0.4895], ["C", 0.8333, 0.0, 0.4895], ["C", 0.6667, 0.1667, 0.4895], ["C", 0.8333, 0.5, 0.4895], ["C", 0.0, 0.8333, 0.4895], ["C", 0.0, 0.3333, 0.4895], ["Si", 0.1667, 0.6667, 0.447], ["Si", 0.3333, 0.0, 0.447], ["Si", 0.1667, 0.1667, 0.447], ["Si", 0.3333, 0.5, 0.447], ["Si", 0.5, 0.8333, 0.447], ["Si", 0.5, 0.3333, 0.447], ["Si", 0.6667, 0.6667, 0.447], ["Si", 0.8333, 0.0, 0.447], ["Si", 0.6667, 0.1667, 0.447], ["Si", 0.8333, 0.5, 0.447], ["Si", 0.0, 0.8333, 0.447], ["Si", 0.0, 0.3333, 0.447], ["C", 1.0, 0.5, 0.433], ["C", 0.1667, 0.8333, 0.433], ["C", 0.0, 0.0, 0.433], ["C", 0.1667, 0.3333, 0.433], ["C", 0.3333, 0.6667, 0.433], ["C", 0.3333, 0.1667, 0.433], ["C", 0.5, 0.5, 0.433], ["C", 0.6667, 0.8333, 0.433], ["C", 0.5, 1.0, 0.433], ["C", 0.6667, 0.3333, 0.433], ["C", 0.8333, 0.6667, 0.433], ["C", 0.8333, 0.1667, 0.433], ["Si", 1.0, 0.5, 0.3903], ["Si", 0.1667, 0.8333, 0.3903], ["Si", 0.0, 0.0, 0.3903], ["Si", 0.1667, 0.3333, 0.3903], ["Si", 0.3333, 0.6667, 0.3903], ["Si", 0.3333, 0.1667, 0.3903], ["Si", 0.5, 0.5, 0.3903], ["Si", 0.6667, 0.8333, 0.3903], ["Si", 0.5, 1.0, 0.3903], ["Si", 0.6667, 0.3333, 0.3903], ["Si", 0.8333, 0.6667, 0.3903], ["Si", 0.8333, 0.1667, 0.3903], ["C", 0.1667, 0.6667, 0.3761], ["C", 0.3333, 0.0, 0.3761], ["C", 0.1667, 0.1667, 0.3761], ["C", 0.3333, 0.5, 0.3761], ["C", 0.5, 0.8333, 0.3761], ["C", 0.5, 0.3333, 0.3761], ["C", 0.6667, 0.6667, 0.3761], ["C", 0.8333, 0.0, 0.3761], ["C", 0.6667, 0.1667, 0.3761], ["C", 0.8333, 0.5, 0.3761], ["C", 0.0, 0.8333, 0.3761], ["C", 0.0, 0.3333, 0.3761], ["H", 0.1667, 0.6667, 0.352], ["H", 0.3333, 0.0, 0.352], ["H", 0.1667, 0.1667, 0.352], ["H", 0.3333, 0.5, 0.352], ["H", 0.5, 0.8333, 0.352], ["H", 0.5, 0.3333, 0.352], ["H", 0.6667, 0.6667, 0.352], ["H", 0.8333, 0.0, 0.352], ["H", 0.6667, 0.1667, 0.352], ["H", 0.8333, 0.5, 0.352], ["H", 0.0, 0.8333, 0.352], ["H", 0.0, 0.3333, 0.352], ["Si", 0.9971, 0.5046, 0.9986], ["Si", 0.1642, 0.8374, 0.9986], ["Si", 0.9978, 0.0053, 0.9975], ["Si", 0.1641, 0.3383, 0.9992], ["Si", 0.3334, 0.6709, 0.0035], ["Si", 0.3274, 0.1635, 0.0], ["Si", 0.4999, 0.503, 0.0008], ["Si", 0.6661, 0.8371, 0.9994], ["Si", 0.4993, 0.0028, 0.9994], ["Si", 0.6617, 0.3318, 0.999], ["Si", 0.8269, 0.6684, 0.9992], ["Si", 0.8282, 0.166, 0.0009], ["C", 0.1646, 0.6706, 0.0138], ["C", 0.3302, 0.9996, 0.014], ["C", 0.1648, 0.1706, 0.0136], ["C", 0.3319, 0.502, 0.0143], ["C", 0.4993, 0.8363, 0.0146], ["C", 0.4956, 0.3325, 0.0138], ["C", 0.6638, 0.6691, 0.0149], ["C", 0.8323, 0.0014, 0.0145], ["C", 0.6638, 0.1687, 0.0149], ["C", 0.8294, 0.501, 0.0132], ["C", 0.9976, 0.836, 0.0129], ["C", 0.9976, 0.3371, 0.0137], ["Si", 0.1663, 0.6676, 0.0567], ["Si", 0.3326, 0.9999, 0.0564], ["Si", 0.166, 0.1672, 0.0562], ["Si", 0.3331, 0.5002, 0.057], ["Si", 0.5002, 0.8341, 0.0569], ["Si", 0.4994, 0.3329, 0.0564], ["Si", 0.6667, 0.6673, 0.0567], ["Si", 0.8336, 1.0, 0.0564], ["Si", 0.6662, 0.1673, 0.0567], ["Si", 0.8325, 0.4997, 0.056], ["Si", 0.9996, 0.8342, 0.0558], ["Si", 0.9994, 0.3339, 0.0563], ["C", 0.1667, 0.5, 0.0708], ["C", 0.3333, 0.8333, 0.0708], ["C", 0.1667, 1.0, 0.0708], ["C", 0.3333, 0.3333, 0.0708], ["C", 0.5, 0.6667, 0.0708], ["C", 0.5, 0.1667, 0.0708], ["C", 0.6667, 0.5, 0.0708], ["C", 0.8333, 0.8333, 0.0708], ["C", 0.6667, 1.0, 0.0708], ["C", 0.8333, 0.3333, 0.0708], ["C", 0.0, 0.6667, 0.0708], ["C", 0.0, 0.1667, 0.0708], ["Si", 0.1667, 0.5, 0.1134], ["Si", 0.3333, 0.8333, 0.1134], ["Si", 0.1667, 1.0, 0.1134], ["Si", 0.3333, 0.3333, 0.1134], ["Si", 0.5, 0.6667, 0.1134], ["Si", 0.5, 0.1667, 0.1134], ["Si", 0.6667, 0.5, 0.1134], ["Si", 0.8333, 0.8333, 0.1134], ["Si", 0.6667, 1.0, 0.1134], ["Si", 0.8333, 0.3333, 0.1134], ["Si", 0.0, 0.6667, 0.1134], ["Si", 0.0, 0.1667, 0.1134], ["C", 0.1667, 0.6667, 0.1276], ["C", 0.3333, 0.0, 0.1276], ["C", 0.1667, 0.1667, 0.1276], ["C", 0.3333, 0.5, 0.1276], ["C", 0.5, 0.8333, 0.1276], ["C", 0.5, 0.3333, 0.1276], ["C", 0.6667, 0.6667, 0.1276], ["C", 0.8333, 0.0, 0.1276], ["C", 0.6667, 0.1667, 0.1276], ["C", 0.8333, 0.5, 0.1276], ["C", 0.0, 0.8333, 0.1276], ["C", 0.0, 0.3333, 0.1276], ["Si", 0.1667, 0.6667, 0.1701], ["Si", 0.3333, 0.0, 0.1701], ["Si", 0.1667, 0.1667, 0.1701], ["Si", 0.3333, 0.5, 0.1701], ["Si", 0.5, 0.8333, 0.1701], ["Si", 0.5, 0.3333, 0.1701], ["Si", 0.6667, 0.6667, 0.1701], ["Si", 0.8333, 0.0, 0.1701], ["Si", 0.6667, 0.1667, 0.1701], ["Si", 0.8333, 0.5, 0.1701], ["Si", 0.0, 0.8333, 0.1701], ["Si", 0.0, 0.3333, 0.1701], ["C", 1.0, 0.5, 0.1842], ["C", 0.1667, 0.8333, 0.1842], ["C", 0.0, 0.0, 0.1842], ["C", 0.1667, 0.3333, 0.1842], ["C", 0.3333, 0.6667, 0.1842], ["C", 0.3333, 0.1667, 0.1842], ["C", 0.5, 0.5, 0.1842], ["C", 0.6667, 0.8333, 0.1842], ["C", 0.5, 1.0, 0.1842], ["C", 0.6667, 0.3333, 0.1842], ["C", 0.8333, 0.6667, 0.1842], ["C", 0.8333, 0.1667, 0.1842], ["Si", 1.0, 0.5, 0.2268], ["Si", 0.1667, 0.8333, 0.2268], ["Si", 0.0, 0.0, 0.2268], ["Si", 0.1667, 0.3333, 0.2268], ["Si", 0.3333, 0.6667, 0.2268], ["Si", 0.3333, 0.1667, 0.2268], ["Si", 0.5, 0.5, 0.2268], ["Si", 0.6667, 0.8333, 0.2268], ["Si", 0.5, 1.0, 0.2268], ["Si", 0.6667, 0.3333, 0.2268], ["Si", 0.8333, 0.6667, 0.2268], ["Si", 0.8333, 0.1667, 0.2268], ["C", 0.1667, 0.6667, 0.241], ["C", 0.3333, 0.0, 0.241], ["C", 0.1667, 0.1667, 0.241], ["C", 0.3333, 0.5, 0.241], ["C", 0.5, 0.8333, 0.241], ["C", 0.5, 0.3333, 0.241], ["C", 0.6667, 0.6667, 0.241], ["C", 0.8333, 0.0, 0.241], ["C", 0.6667, 0.1667, 0.241], ["C", 0.8333, 0.5, 0.241], ["C", 0.0, 0.8333, 0.241], ["C", 0.0, 0.3333, 0.241], ["H", 0.1667, 0.6667, 0.2651], ["H", 0.3333, 0.0, 0.2651], ["H", 0.1667, 0.1667, 0.2651], ["H", 0.3333, 0.5, 0.2651], ["H", 0.5, 0.8333, 0.2651], ["H", 0.5, 0.3333, 0.2651], ["H", 0.6667, 0.6667, 0.2651], ["H", 0.8333, 0.0, 0.2651], ["H", 0.6667, 0.1667, 0.2651], ["H", 0.8333, 0.5, 0.2651], ["H", 0.0, 0.8333, 0.2651], ["H", 0.0, 0.3333, 0.2651], ["Tm", 0.14, 0.6359, 0.6861], ["O", 0.3296, 0.6629, 0.6567], ["Tm", 0.0287, 0.7695, 0.7471], ["O", 0.0681, 0.5047, 0.834], ["O", 0.9101, 0.0503, 0.8936], ["Tm", 0.6598, 0.496, 0.8741], ["Tm", 0.4534, 0.1194, 0.8729], ["O", 0.0852, 0.9, 0.9056], ["O", 0.8312, 0.6611, 0.6547], ["O", 0.0739, 0.2589, 0.7664], ["Tm", 0.6317, 0.0954, 0.6839], ["Tm", 0.8972, 0.5217, 0.8066], ["O", 0.2964, 0.1616, 0.9015], ["O", 0.8204, 0.16, 0.9647], ["Ti", 0.7874, 0.0297, 0.8617], ["Tm", 0.7679, 0.476, 0.6871], ["O", 0.2632, 0.7167, 0.7293], ["O", 0.0696, 0.6002, 0.9014], ["O", 0.9603, 0.6182, 0.7106], ["O", 0.0438, 0.9123, 0.7107], ["O", 0.4085, 0.6683, 0.9156], ["Tm", 0.0717, 0.3238, 0.8124], ["Tm", 0.965, 0.6881, 0.9285], ["Tm", 0.0737, 0.096, 0.7392], ["O", 0.2489, 0.9286, 0.7582], ["O", 0.344, 0.191, 0.6537], ["Ti", 0.2043, 0.7064, 0.8333], ["O", 0.7848, 0.663, 0.9027], ["O", 0.8799, 0.2063, 0.8427], ["O", 0.0119, 0.5317, 0.9625], ["Tm", 0.4835, 0.6901, 0.8175], ["O", 0.6999, 0.7252, 0.7124], ["Tm", 0.9413, 0.4014, 0.8763], ["Ti", 0.2405, 0.9941, 0.9297], ["O", 0.8655, 0.28, 0.9144], ["O", 0.0753, 0.422, 0.7124], ["O", 0.6453, 0.3212, 0.9622], ["O", 0.8292, 0.6271, 0.774], ["O", 0.4775, 0.9851, 0.6522], ["Tm", 0.0036, 0.269, 0.6757], ["O", 0.5551, 0.9046, 0.714], ["O", 0.4921, 0.48, 0.9038], ["O", 0.5112, 0.3685, 0.7732], ["Tm", 0.9002, 0.2821, 0.7415], ["O", 0.3949, 0.1594, 0.8291], ["O", 0.6611, 0.8358, 0.9636], ["O", 0.1604, 0.8199, 0.6558], ["Tm", 0.1872, 0.5442, 0.9336], ["O", 0.3218, 0.7566, 0.8002], ["Tm", 0.2278, 0.5144, 0.7515], ["O", 0.5191, 0.0498, 0.7667], ["O", 0.6806, 0.8418, 0.6546], ["O", 0.646, 0.7348, 0.7861], ["Tm", 0.3258, 0.465, 0.8766], ["Tm", 0.8586, 0.8144, 0.8037], ["O", 0.1371, 0.3738, 0.9021], ["Tm", 0.3523, 0.9812, 0.8003], ["O", 0.8093, 0.1502, 0.6525], ["Tm", 0.503, 0.2342, 0.7381], ["O", 0.5984, 0.296, 0.9005], ["O", 0.7212, 0.2736, 0.7174], ["O", 0.9175, 0.1208, 0.7125], ["O", 0.6306, 0.0533, 0.884], ["O", 0.9907, 0.4417, 0.7758], ["O", 0.6202, 0.8509, 0.8512], ["Tm", 0.516, 0.7171, 0.6889], ["Tm", 0.8609, 0.8436, 0.6815], ["O", 0.7908, 0.4436, 0.8479], ["O", 0.1979, 0.3419, 0.6537], ["O", 0.3185, 0.1478, 0.9628], ["O", 0.3066, 0.4843, 0.7951], ["Tm", 0.6175, 0.5844, 0.7502], ["O", 0.0567, 0.7428, 0.8176], ["O", 0.1642, 0.3559, 0.9627], ["O", 0.4182, 0.0417, 0.708], ["O", 0.8115, 0.6672, 0.963], ["O", 0.0215, 0.0232, 0.654], ["O", 0.5051, 0.0064, 0.9638], ["O", 0.6626, 0.3088, 0.6544], ["Tm", 0.66, 0.1594, 0.9319], ["O", 0.397, 0.535, 0.7217], ["O", 0.9148, 0.9652, 0.8397], ["O", 0.2008, 0.275, 0.8442], ["Tm", 0.3798, 0.3732, 0.6868], ["O", 0.3769, 0.9686, 0.9113], ["Tm", 0.0892, 0.0596, 0.8712], ["Tm", 0.4478, 0.8321, 0.8843], ["Tm", 0.4696, 0.3246, 0.935], ["O", 0.3248, 0.8937, 0.8506], ["O", 0.2823, 0.1938, 0.7175], ["Tm", 0.988, 0.1886, 0.9336], ["O", 0.9929, 0.9323, 0.7708], ["O", 0.5003, 0.5023, 0.9641], ["O", 0.1605, 0.8421, 0.9611], ["O", 0.3264, 0.6458, 0.8549], ["O", 0.514, 0.5182, 0.8416], ["O", 0.5773, 0.4221, 0.7114], ["O", 0.9877, 0.4718, 0.6555], ["Ti", 0.41, 0.913, 0.7366], ["Tm", 0.627, 0.6762, 0.9327], ["O", 0.513, 0.5282, 0.6544], ["Tm", 0.3919, 0.3456, 0.8123], ["Tm", 0.2329, 0.0149, 0.6828], ["O", 0.006, 0.0247, 0.9615]]}, "structure_after_r2scan": {"lattice_angstrom": [[9.228, 5.328, 0.0], [-9.228, 5.328, 0.0], [0.0, 0.0, 44.407]], "sites_fractional": [["Si", 0.9963, 0.4928, 0.6177], ["Si", 0.1638, 0.8262, 0.6181], ["Si", 0.0038, 0.0064, 0.6166], ["Si", 0.1796, 0.3381, 0.6164], ["Si", 0.336, 0.6672, 0.619], ["Si", 0.3348, 0.1691, 0.616], ["Si", 0.5057, 0.5064, 0.617], ["Si", 0.6714, 0.8378, 0.6181], ["Si", 0.4945, 0.9983, 0.6167], ["Si", 0.6626, 0.3284, 0.617], ["Si", 0.8337, 0.6642, 0.6179], ["Si", 0.828, 0.1637, 0.6153], ["C", 0.1658, 0.6617, 0.6041], ["C", 0.3287, 0.9975, 0.6031], ["C", 0.1698, 0.1688, 0.602], ["C", 0.339, 0.5052, 0.6027], ["C", 0.5013, 0.8336, 0.6041], ["C", 0.5008, 0.3362, 0.6028], ["C", 0.6712, 0.6709, 0.6033], ["C", 0.8347, 0.0008, 0.6025], ["C", 0.6629, 0.1638, 0.602], ["C", 0.8326, 0.4973, 0.6034], ["C", 0.0005, 0.834, 0.6043], ["C", 0.0028, 0.3303, 0.6039], ["Si", 0.1666, 0.6656, 0.561], ["Si", 0.332, 0.9992, 0.5605], ["Si", 0.1671, 0.1669, 0.56], ["Si", 0.3344, 0.5012, 0.5604], ["Si", 0.5002, 0.833, 0.561], ["Si", 0.5001, 0.3341, 0.5604], ["Si", 0.6675, 0.6676, 0.5607], ["Si", 0.8332, 0.9995, 0.5602], ["Si", 0.6656, 0.1659, 0.5601], ["Si", 0.8331, 0.4996, 0.5608], ["Si", 0.0, 0.8334, 0.561], ["Si", 0.0008, 0.3328, 0.5607], ["C", 0.1667, 0.5, 0.5464], ["C", 0.3333, 0.8333, 0.5464], ["C", 0.1667, 1.0, 0.5464], ["C", 0.3333, 0.3333, 0.5464], ["C", 0.5, 0.6667, 0.5464], ["C", 0.5, 0.1667, 0.5464], ["C", 0.6667, 0.5, 0.5464], ["C", 0.8333, 0.8333, 0.5464], ["C", 0.6667, 1.0, 0.5464], ["C", 0.8333, 0.3333, 0.5464], ["C", 0.0, 0.6667, 0.5464], ["C", 0.0, 0.1667, 0.5464], ["Si", 0.1667, 0.5, 0.5037], ["Si", 0.3333, 0.8333, 0.5037], ["Si", 0.1667, 1.0, 0.5037], ["Si", 0.3333, 0.3333, 0.5037], ["Si", 0.5, 0.6667, 0.5037], ["Si", 0.5, 0.1667, 0.5037], ["Si", 0.6667, 0.5, 0.5037], ["Si", 0.8333, 0.8333, 0.5037], ["Si", 0.6667, 1.0, 0.5037], ["Si", 0.8333, 0.3333, 0.5037], ["Si", 0.0, 0.6667, 0.5037], ["Si", 0.0, 0.1667, 0.5037], ["C", 0.1667, 0.6667, 0.4895], ["C", 0.3333, 0.0, 0.4895], ["C", 0.1667, 0.1667, 0.4895], ["C", 0.3333, 0.5, 0.4895], ["C", 0.5, 0.8333, 0.4895], ["C", 0.5, 0.3333, 0.4895], ["C", 0.6667, 0.6667, 0.4895], ["C", 0.8333, 0.0, 0.4895], ["C", 0.6667, 0.1667, 0.4895], ["C", 0.8333, 0.5, 0.4895], ["C", 0.0, 0.8333, 0.4895], ["C", 0.0, 0.3333, 0.4895], ["Si", 0.1667, 0.6667, 0.447], ["Si", 0.3333, 0.0, 0.447], ["Si", 0.1667, 0.1667, 0.447], ["Si", 0.3333, 0.5, 0.447], ["Si", 0.5, 0.8333, 0.447], ["Si", 0.5, 0.3333, 0.447], ["Si", 0.6667, 0.6667, 0.447], ["Si", 0.8333, 0.0, 0.447], ["Si", 0.6667, 0.1667, 0.447], ["Si", 0.8333, 0.5, 0.447], ["Si", 0.0, 0.8333, 0.447], ["Si", 0.0, 0.3333, 0.447], ["C", 1.0, 0.5, 0.433], ["C", 0.1667, 0.8333, 0.433], ["C", 0.0, 0.0, 0.433], ["C", 0.1667, 0.3333, 0.433], ["C", 0.3333, 0.6667, 0.433], ["C", 0.3333, 0.1667, 0.433], ["C", 0.5, 0.5, 0.433], ["C", 0.6667, 0.8333, 0.433], ["C", 0.5, 1.0, 0.433], ["C", 0.6667, 0.3333, 0.433], ["C", 0.8333, 0.6667, 0.433], ["C", 0.8333, 0.1667, 0.433], ["Si", 1.0, 0.5, 0.3903], ["Si", 0.1667, 0.8333, 0.3903], ["Si", 0.0, 0.0, 0.3903], ["Si", 0.1667, 0.3333, 0.3903], ["Si", 0.3333, 0.6667, 0.3903], ["Si", 0.3333, 0.1667, 0.3903], ["Si", 0.5, 0.5, 0.3903], ["Si", 0.6667, 0.8333, 0.3903], ["Si", 0.5, 1.0, 0.3903], ["Si", 0.6667, 0.3333, 0.3903], ["Si", 0.8333, 0.6667, 0.3903], ["Si", 0.8333, 0.1667, 0.3903], ["C", 0.1667, 0.6667, 0.3761], ["C", 0.3333, 0.0, 0.3761], ["C", 0.1667, 0.1667, 0.3761], ["C", 0.3333, 0.5, 0.3761], ["C", 0.5, 0.8333, 0.3761], ["C", 0.5, 0.3333, 0.3761], ["C", 0.6667, 0.6667, 0.3761], ["C", 0.8333, 0.0, 0.3761], ["C", 0.6667, 0.1667, 0.3761], ["C", 0.8333, 0.5, 0.3761], ["C", 0.0, 0.8333, 0.3761], ["C", 0.0, 0.3333, 0.3761], ["H", 0.1667, 0.6667, 0.352], ["H", 0.3333, 0.0, 0.352], ["H", 0.1667, 0.1667, 0.352], ["H", 0.3333, 0.5, 0.352], ["H", 0.5, 0.8333, 0.352], ["H", 0.5, 0.3333, 0.352], ["H", 0.6667, 0.6667, 0.352], ["H", 0.8333, 0.0, 0.352], ["H", 0.6667, 0.1667, 0.352], ["H", 0.8333, 0.5, 0.352], ["H", 0.0, 0.8333, 0.352], ["H", 0.0, 0.3333, 0.352], ["Si", 0.9985, 0.5023, 0.9984], ["Si", 0.1668, 0.8368, 0.9988], ["Si", 0.9979, 0.9982, 0.9995], ["Si", 0.1605, 0.3319, 0.9992], ["Si", 0.3341, 0.6688, 0.0076], ["Si", 0.3284, 0.163, 0.9996], ["Si", 0.5019, 0.5004, 0.0004], ["Si", 0.667, 0.8356, 0.9991], ["Si", 0.5002, 0.0044, 0.9986], ["Si", 0.6651, 0.3311, 0.999], ["Si", 0.8303, 0.6665, 0.9995], ["Si", 0.8298, 0.1634, 0.0014], ["C", 0.1661, 0.6687, 0.0135], ["C", 0.3318, 0.9995, 0.0138], ["C", 0.1651, 0.1677, 0.0138], ["C", 0.3318, 0.4991, 0.0134], ["C", 0.5003, 0.8364, 0.0138], ["C", 0.4974, 0.3311, 0.0135], ["C", 0.6654, 0.6678, 0.0143], ["C", 0.8323, 0.9984, 0.0148], ["C", 0.6654, 0.1671, 0.0147], ["C", 0.8316, 0.4998, 0.0131], ["C", 0.9993, 0.8317, 0.0137], ["C", 0.9975, 0.3353, 0.0138], ["Si", 0.166, 0.6672, 0.0572], ["Si", 0.3329, 0.0002, 0.0563], ["Si", 0.166, 0.1666, 0.0562], ["Si", 0.333, 0.4991, 0.0572], ["Si", 0.5008, 0.8347, 0.0572], ["Si", 0.4998, 0.3325, 0.0562], ["Si", 0.6672, 0.6672, 0.0565], ["Si", 0.8333, 0.9991, 0.0566], ["Si", 0.6662, 0.1671, 0.0566], ["Si", 0.8327, 0.4991, 0.056], ["Si", 0.9999, 0.8333, 0.0562], ["Si", 0.9989, 0.3334, 0.0563], ["C", 0.1667, 0.5, 0.0708], ["C", 0.3333, 0.8333, 0.0708], ["C", 0.1667, 1.0, 0.0708], ["C", 0.3333, 0.3333, 0.0708], ["C", 0.5, 0.6667, 0.0708], ["C", 0.5, 0.1667, 0.0708], ["C", 0.6667, 0.5, 0.0708], ["C", 0.8333, 0.8333, 0.0708], ["C", 0.6667, 1.0, 0.0708], ["C", 0.8333, 0.3333, 0.0708], ["C", 0.0, 0.6667, 0.0708], ["C", 0.0, 0.1667, 0.0708], ["Si", 0.1667, 0.5, 0.1134], ["Si", 0.3333, 0.8333, 0.1134], ["Si", 0.1667, 1.0, 0.1134], ["Si", 0.3333, 0.3333, 0.1134], ["Si", 0.5, 0.6667, 0.1134], ["Si", 0.5, 0.1667, 0.1134], ["Si", 0.6667, 0.5, 0.1134], ["Si", 0.8333, 0.8333, 0.1134], ["Si", 0.6667, 1.0, 0.1134], ["Si", 0.8333, 0.3333, 0.1134], ["Si", 0.0, 0.6667, 0.1134], ["Si", 0.0, 0.1667, 0.1134], ["C", 0.1667, 0.6667, 0.1276], ["C", 0.3333, 0.0, 0.1276], ["C", 0.1667, 0.1667, 0.1276], ["C", 0.3333, 0.5, 0.1276], ["C", 0.5, 0.8333, 0.1276], ["C", 0.5, 0.3333, 0.1276], ["C", 0.6667, 0.6667, 0.1276], ["C", 0.8333, 0.0, 0.1276], ["C", 0.6667, 0.1667, 0.1276], ["C", 0.8333, 0.5, 0.1276], ["C", 0.0, 0.8333, 0.1276], ["C", 0.0, 0.3333, 0.1276], ["Si", 0.1667, 0.6667, 0.1701], ["Si", 0.3333, 0.0, 0.1701], ["Si", 0.1667, 0.1667, 0.1701], ["Si", 0.3333, 0.5, 0.1701], ["Si", 0.5, 0.8333, 0.1701], ["Si", 0.5, 0.3333, 0.1701], ["Si", 0.6667, 0.6667, 0.1701], ["Si", 0.8333, 0.0, 0.1701], ["Si", 0.6667, 0.1667, 0.1701], ["Si", 0.8333, 0.5, 0.1701], ["Si", 0.0, 0.8333, 0.1701], ["Si", 0.0, 0.3333, 0.1701], ["C", 1.0, 0.5, 0.1842], ["C", 0.1667, 0.8333, 0.1842], ["C", 0.0, 0.0, 0.1842], ["C", 0.1667, 0.3333, 0.1842], ["C", 0.3333, 0.6667, 0.1842], ["C", 0.3333, 0.1667, 0.1842], ["C", 0.5, 0.5, 0.1842], ["C", 0.6667, 0.8333, 0.1842], ["C", 0.5, 1.0, 0.1842], ["C", 0.6667, 0.3333, 0.1842], ["C", 0.8333, 0.6667, 0.1842], ["C", 0.8333, 0.1667, 0.1842], ["Si", 1.0, 0.5, 0.2268], ["Si", 0.1667, 0.8333, 0.2268], ["Si", 0.0, 0.0, 0.2268], ["Si", 0.1667, 0.3333, 0.2268], ["Si", 0.3333, 0.6667, 0.2268], ["Si", 0.3333, 0.1667, 0.2268], ["Si", 0.5, 0.5, 0.2268], ["Si", 0.6667, 0.8333, 0.2268], ["Si", 0.5, 1.0, 0.2268], ["Si", 0.6667, 0.3333, 0.2268], ["Si", 0.8333, 0.6667, 0.2268], ["Si", 0.8333, 0.1667, 0.2268], ["C", 0.1667, 0.6667, 0.241], ["C", 0.3333, 0.0, 0.241], ["C", 0.1667, 0.1667, 0.241], ["C", 0.3333, 0.5, 0.241], ["C", 0.5, 0.8333, 0.241], ["C", 0.5, 0.3333, 0.241], ["C", 0.6667, 0.6667, 0.241], ["C", 0.8333, 0.0, 0.241], ["C", 0.6667, 0.1667, 0.241], ["C", 0.8333, 0.5, 0.241], ["C", 0.0, 0.8333, 0.241], ["C", 0.0, 0.3333, 0.241], ["H", 0.1667, 0.6667, 0.2651], ["H", 0.3333, 0.0, 0.2651], ["H", 0.1667, 0.1667, 0.2651], ["H", 0.3333, 0.5, 0.2651], ["H", 0.5, 0.8333, 0.2651], ["H", 0.5, 0.3333, 0.2651], ["H", 0.6667, 0.6667, 0.2651], ["H", 0.8333, 0.0, 0.2651], ["H", 0.6667, 0.1667, 0.2651], ["H", 0.8333, 0.5, 0.2651], ["H", 0.0, 0.8333, 0.2651], ["H", 0.0, 0.3333, 0.2651], ["Tm", 0.1466, 0.6107, 0.6859], ["O", 0.3389, 0.6659, 0.6564], ["Tm", 0.0642, 0.7574, 0.7469], ["O", 0.0594, 0.4816, 0.8339], ["O", 0.8884, 0.0163, 0.8956], ["Tm", 0.675, 0.5042, 0.8733], ["Tm", 0.4701, 0.1115, 0.8734], ["O", 0.0982, 0.9121, 0.9078], ["O", 0.8341, 0.6586, 0.6549], ["O", 0.0937, 0.2413, 0.7659], ["Tm", 0.6397, 0.0519, 0.6846], ["Tm", 0.8975, 0.4978, 0.8031], ["O", 0.3284, 0.1612, 0.9009], ["O", 0.8243, 0.152, 0.9651], ["Ti", 0.7897, 0.0048, 0.8613], ["Tm", 0.7878, 0.4642, 0.6851], ["O", 0.2566, 0.7021, 0.7323], ["O", 0.0357, 0.5685, 0.8968], ["O", 0.9753, 0.6109, 0.7098], ["O", 0.0799, 0.9029, 0.7098], ["O", 0.3502, 0.6191, 0.9121], ["Tm", 0.0804, 0.3078, 0.8121], ["Tm", 0.9804, 0.6901, 0.9278], ["Tm", 0.1088, 0.0807, 0.7398], ["O", 0.2822, 0.9412, 0.76], ["O", 0.3347, 0.1762, 0.653], ["Ti", 0.2065, 0.687, 0.8324], ["O", 0.8042, 0.6715, 0.9022], ["O", 0.8821, 0.1877, 0.8423], ["O", 0.0165, 0.5308, 0.9621], ["Tm", 0.4916, 0.6744, 0.8165], ["O", 0.7131, 0.7117, 0.7115], ["Tm", 0.8972, 0.3664, 0.8716], ["Ti", 0.259, 0.9922, 0.9302], ["O", 0.9018, 0.2882, 0.9156], ["O", 0.0771, 0.3927, 0.7114], ["O", 0.6565, 0.3219, 0.962], ["O", 0.8528, 0.6193, 0.7707], ["O", 0.4756, 0.9957, 0.6533], ["Tm", 0.0096, 0.2272, 0.6751], ["O", 0.5569, 0.8676, 0.7158], ["O", 0.5148, 0.49, 0.9044], ["O", 0.5418, 0.359, 0.7734], ["Tm", 0.9077, 0.2455, 0.741], ["O", 0.4241, 0.1537, 0.829], ["O", 0.6589, 0.8342, 0.9629], ["O", 0.1602, 0.8086, 0.6552], ["Tm", 0.1279, 0.4778, 0.9276], ["O", 0.3273, 0.7394, 0.7993], ["Tm", 0.2342, 0.4909, 0.7503], ["O", 0.5504, 0.0254, 0.7685], ["O", 0.6833, 0.8506, 0.6557], ["O", 0.6684, 0.7166, 0.7884], ["Tm", 0.3345, 0.4541, 0.8778], ["Tm", 0.8887, 0.8042, 0.8051], ["O", 0.1456, 0.2925, 0.9005], ["Tm", 0.3842, 0.9731, 0.8018], ["O", 0.8151, 0.1573, 0.6524], ["Tm", 0.5274, 0.2205, 0.7378], ["O", 0.6304, 0.3033, 0.8991], ["O", 0.736, 0.2438, 0.7148], ["O", 0.9337, 0.0828, 0.713], ["O", 0.6389, 0.047, 0.8846], ["O", 0.9942, 0.4108, 0.7747], ["O", 0.6189, 0.8313, 0.8524], ["Tm", 0.5266, 0.6912, 0.6873], ["Tm", 0.8871, 0.8435, 0.6839], ["O", 0.7709, 0.4245, 0.8425], ["O", 0.206, 0.3453, 0.6534], ["O", 0.3228, 0.1513, 0.9622], ["O", 0.3223, 0.4709, 0.7934], ["Tm", 0.6477, 0.576, 0.7504], ["O", 0.0567, 0.7202, 0.8157], ["O", 0.1512, 0.3367, 0.9627], ["O", 0.4457, 0.0219, 0.7105], ["O", 0.8208, 0.6652, 0.9627], ["O", 0.0087, 0.0279, 0.6536], ["O", 0.5078, 0.0148, 0.9627], ["O", 0.6521, 0.3136, 0.6531], ["Tm", 0.6817, 0.1637, 0.9322], ["O", 0.3974, 0.5128, 0.7191], ["O", 0.9294, 0.9615, 0.8408], ["O", 0.2165, 0.2638, 0.8416], ["Tm", 0.3998, 0.3563, 0.6858], ["O", 0.3764, 0.9469, 0.9097], ["Tm", 0.1049, 0.0872, 0.8751], ["Tm", 0.4411, 0.8092, 0.8847], ["Tm", 0.4848, 0.3239, 0.9344], ["O", 0.33, 0.8747, 0.8499], ["O", 0.3159, 0.1792, 0.7169], ["Tm", 0.9833, 0.1485, 0.9356], ["O", 0.0179, 0.9175, 0.7711], ["O", 0.5059, 0.499, 0.9637], ["O", 0.1682, 0.8402, 0.9614], ["O", 0.3264, 0.6255, 0.8528], ["O", 0.5162, 0.5059, 0.8424], ["O", 0.5985, 0.4102, 0.7116], ["O", 0.984, 0.4721, 0.6549], ["Ti", 0.427, 0.8919, 0.7396], ["Tm", 0.656, 0.6766, 0.9349], ["O", 0.5148, 0.5241, 0.6539], ["Tm", 0.4102, 0.3339, 0.8116], ["Tm", 0.2774, 0.0004, 0.6816], ["O", 0.0009, 0.9993, 0.9635]]}, "definitions": "The barrier for holes is the channel's valence edge less the insulator's, and that for electrons is the insulator's conduction edge less the channel's. By our own rule, the glass's valence edge passes over one filled level for every 20 anions, which in oxides usually puts it 0.2 to 0.7 eV under the highest, and with nitrogen can put it further. Its conduction edge passes over up to as many empty levels that are spread over fewer than ten atoms.", "run_times": ["r²SCAN and HSE06 on the channel's crystal in our DFT code (8 atoms): 8 s on 16 vCPUs (Intel Xeon).", "melt, quench and vibrations of the glass with PET-MAD, 6 runs (102 atoms): 2,441 to 3,265 s each on 4 vCPUs (AMD EPYC).", "r²SCAN relaxation of the glass in our DFT code, 6 runs (102 atoms): 135 to 993 s each on 16 vCPUs (AMD EPYC, Intel Xeon).", "levels of the glass in our DFT code, once with HSE06 and twice with dielectric-dependent PBE0, 6 runs (102 atoms): 240 to 572 s each on 16 vCPUs (AMD EPYC, Intel Xeon).", "melt and quench of the insulator on the channel with PET-MAD, 10 runs (272 atoms): 594 to 1,373 s each on 16 vCPUs (AMD EPYC, Intel Xeon).", "r²SCAN relaxation of the stack in our DFT code, 10 runs (368 atoms): 253 to 580 s each on 16 vCPUs (Intel Xeon)."]}